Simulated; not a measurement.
{"material": "amorphous Al₂O₃", "defect": "As in place of Al", "method": "These results are calculated by density functional theory, in the hybrid HSE06 unless a key names another functional. The film is modelled by 6 periodic cells, with no surface, which were chosen from 8 for a low energy and a wide gap. First the learned potential PET-MAD-S 1.6 quenched them from the melt at about 60 K/ps, with springs to keep hot anions from pairing. r²SCAN then aged each by keeping whichever of over 100 local disturbances lowered it, and r²SCAN+rVV10 relaxed it to zero stress. Plain r²SCAN then relaxed its atoms once more. Each site is a random Al atom of a cell. The film only relaxes about the defect, and isn't melted or annealed with it, so an impurity that was there during growth may be bonded otherwise. Our plane-wave PAW DFT code relaxed each charge at fixed volume and spin, first in r²SCAN (500 eV) from distorted starts and from the neighbouring charges' structures, and then in HSE06 (450 eV) from the best of those, at the k-point (¼, ¼, ¼), with Γ too for the band edges. Spin–orbit coupling and zero-point motion are left out. Charged cells have Kumagai and Oba's correction, and vertical levels that of Gake et al., both in our own code, with the film's dielectric constants from perturbation theory in r²SCAN, at Γ in one to three of its cells.", "known_error": "In our tests, mostly on vacancies, H and main-group guests in oxides and nitrides, a site's thermodynamic level in HSE06 moved by 0.05 eV in VASP at the same structures (root mean square), by 0.2 in a cell four times as large, and by 0.2 with 60% more starts, which moved a mean of six sites by 0.1. Most hardly moved, and a few by 1 eV or more. Those starts moved HSE06's vertical levels by 0.4 eV, and formation energies in both HSE06 and r²SCAN by 0.2, apart from two sites in Si₃N₄. Where we compared them, HSE06's gaps of such cells lay from about 1.5 eV under measured ones (SiO₂ and AlN) to about 1 over (Nb₂O₅), so whether a level near an edge is in a real film's gap isn't settled.", "check_against_measurements": "In HSE06, eleven vertical levels in amorphous oxides were 0.9 eV from measured absorption, photoemission and detrapping energies (root mean square), which misses our bar of 0.6, though an absorption also has the attraction that these leave out. The error in a change was 1.2 eV, against 2.1 for predicting none. HSE06's thermodynamic levels in two silicate glasses failed against redox potentials in melts: under 80% of pairs were in order, and changes were worse than predicting none. A melt compensates each charge and these cells don't, and the errors follow the defect's charge, by about 1 eV for each unit.", "definitions": "A level is the Fermi level at which two relaxed charges are equal in energy, whatever barrier lies between them. A vertical level keeps the atoms of its first charge, and has no attraction between electron and hole. Each method's edges are its own highest filled and lowest empty levels of the same cell with nothing added. They can be tail states, and they and the film's own traps can lie on the miscoordinated atoms that a fast quench leaves. U is the level at which a charge gains an electron less that at which it loses one. It is given only at sites where every carrier is on or beside the defect, and the spin on the As changes in both steps with no bond between anions made or broken, so its mean needn't be the difference of the mean levels. A carrier counts as spread if under about half of it lies in a sphere of 15 atoms' volume. So small a cell can't hold a shallow, hydrogen-like state. A state with no unpaired electron is spin-restricted. Each method has its own state of each charge, which is the lowest that it found, except that one with a spread carrier has to be 0.7 eV lower to count, and one with a carrier trapped elsewhere 0.5 eV. Charges that weren't tried can be lower, as the film itself can trap further carriers. A bond is any contact within 0.45 Å of the covalent radii's sum that no third atom bridges at over 80°. Formation energies have the Fermi level at the method's own valence edge, and exchange atoms with black As and fcc Al. They leave out what the glass itself gained, where undoing the defect shows a gain. If the As held all the change, its formal valence would be the charge plus 3. An atom's spin or share is that in its Voronoi cell.", "charges_tried": ["+2", "+1", "0", "−1"], "site": "1 of 6", "place_angstrom": [6.58, 10.98, 6.12], "bonds_of_the_Al_that_was_there_in_r2scan": "O at 1.80, O at 1.82, O at 1.87, O at 1.93, O at 1.94 Å", "the_host_cells_atoms_by_number_of_bonds_in_r2scan": {"Al": {"4": 16, "5": 25, "6": 3}, "O": {"3": 57, "4": 9}}, "structure_before_relaxing_made_from_the_r2scan_host": {"lattice_angstrom": [[10.449, 0.259, -0.019], [0.262, 10.756, 0.165], [-0.018, 0.166, 10.526]], "positions_angstrom": {"Al1": [1.52, 3.31, 2.31], "Al2": [10.37, 10.93, 10.51], "Al3": [8.77, 9.14, 6.63], "Al4": [0.96, 8.06, 4.69], "Al5": [7.98, 6.15, 5.68], "Al6": [7.41, 5.79, 0.95], "Al7": [1.61, 1.05, 4.25], "Al8": [8.69, 9.91, 3.99], "Al9": [6.87, 8.11, 9.58], "Al10": [3.22, 6.97, 6.41], "Al11": [0.59, 3.12, 9.96], "Al12": [7.49, 10.69, 8.89], "Al13": [1.97, 8.17, 0.34], "Al14": [7.81, 3.78, 6.49], "Al15": [9.69, 1.61, 2.25], "Al16": [3.84, 7.44, 8.91], "Al17": [6.01, 8.2, 6.85], "Al18": [8.77, 5.45, 8.91], "Al19": [4.64, 2.1, 4.0], "Al20": [2.36, 0.94, 8.54], "Al21": [9.95, 7.95, 9.27], "Al22": [9.3, 7.01, 3.03], "Al23": [0.28, 5.63, 0.72], "Al24": [6.92, 1.86, 1.5], "Al25": [3.53, 3.02, 10.41], "Al26": [8.29, 2.46, 8.82], "Al27": [2.07, 0.73, 1.0], "Al28": [0.48, 2.52, 6.94], "Al29": [1.43, 8.69, 7.69], "Al30": [2.34, 6.33, 3.1], "Al31": [4.79, 7.46, 1.51], "Al32": [3.37, 9.71, 3.6], "Al33": [5.03, 2.28, 7.23], "Al34": [3.55, 10.23, 6.75], "Al35": [7.92, 4.07, 3.42], "Al36": [2.69, 4.0, 5.0], "Al37": [4.94, 5.2, 5.42], "Al38": [5.03, 4.35, 2.28], "Al39": [3.0, 4.25, 7.91], "Al40": [9.11, 1.53, 5.36], "Al41": [6.05, 3.78, 9.64], "Al42": [5.94, 10.16, 3.1], "Al43": [8.3, 9.64, 1.15], "O44": [1.94, 4.58, 3.37], "O45": [7.37, 9.26, 7.85], "O46": [2.87, 2.28, 4.47], "O47": [5.61, 1.81, 5.51], "O48": [8.24, 3.07, 4.85], "O49": [7.26, 5.09, 9.97], "O50": [0.45, 1.38, 5.6], "O51": [5.01, 6.96, 5.99], "O52": [10.07, 8.86, 7.75], "O53": [2.48, 8.13, 3.67], "O54": [6.75, 4.95, 2.36], "O55": [8.8, 0.74, 9.12], "O56": [8.7, 5.3, 7.07], "O57": [3.09, 5.77, 5.11], "O58": [8.58, 5.74, 4.06], "O59": [0.42, 1.44, 0.49], "O60": [3.13, 1.2, 10.1], "O61": [4.38, 0.35, 3.52], "O62": [6.9, 3.4, 7.97], "O63": [2.2, 10.81, 2.81], "O64": [1.96, 10.34, 7.85], "O65": [0.55, 2.14, 3.14], "O66": [9.4, 3.76, 9.33], "O67": [7.03, 10.84, 1.94], "O68": [7.63, 7.79, 6.01], "O69": [8.44, 10.92, 6.26], "O70": [6.68, 4.94, 5.61], "O71": [0.93, 1.95, 8.52], "O72": [2.21, 3.86, 9.5], "O73": [0.57, 3.97, 1.0], "O74": [9.1, 6.2, 1.45], "O75": [1.55, 7.63, 6.25], "O76": [3.39, 8.48, 7.52], "O77": [3.28, 6.01, 8.01], "O78": [5.64, 2.51, 2.51], "O79": [9.16, 0.23, 1.28], "O80": [1.66, 3.81, 6.61], "O81": [7.11, 9.7, 10.31], "O82": [8.29, 7.22, 9.16], "O83": [4.59, 4.06, 4.02], "O84": [6.38, 7.2, 0.72], "O85": [4.09, 6.06, 2.31], "O86": [1.51, 6.75, 1.33], "O87": [4.86, 3.98, 0.5], "O88": [5.26, 9.76, 6.36], "O89": [4.51, 3.19, 8.81], "O90": [9.11, 2.58, 7.05], "O91": [0.46, 6.75, 3.66], "O92": [5.56, 7.6, 8.55], "O93": [9.7, 9.16, 10.57], "O94": [8.35, 2.8, 2.16], "O95": [4.81, 8.87, 2.59], "O96": [3.57, 1.15, 7.28], "O97": [8.56, 8.64, 2.68], "O98": [4.19, 3.9, 6.51], "O99": [6.98, 2.36, 10.28], "O100": [3.71, 7.99, 10.61], "O101": [1.62, 10.07, 10.91], "O102": [6.21, 0.95, 7.76], "O103": [2.65, 10.26, 5.2], "O104": [9.19, 0.72, 3.74], "O105": [2.79, 2.45, 1.48], "O106": [7.01, 10.05, 4.48], "O107": [9.82, 9.03, 5.05], "O108": [10.35, 6.18, 9.54], "O109": [1.44, 7.9, 9.27], "As110": [6.58, 10.98, 6.12]}}, "gap_in_hse06_ev": 5.67, "gap_in_r2scan_ev": 4.57, "levels": [{"charges": "+2/+1", "above_valence_edge_in_hse06_ev": 3.2, "below_conduction_edge_in_hse06_ev": 2.47, "above_valence_edge_in_r2scan_ev": 2.21}, {"charges": "+1/0", "above_valence_edge_in_hse06_ev": 2.62, "below_conduction_edge_in_hse06_ev": 3.05, "above_valence_edge_in_r2scan_ev": 1.82}, {"charges": "0/−1", "above_valence_edge_in_hse06_ev": 5.33, "below_conduction_edge_in_hse06_ev": 0.34, "above_valence_edge_in_r2scan_ev": 4.47}, {"charges": "+2/0", "above_valence_edge_in_hse06_ev": 2.91, "below_conduction_edge_in_hse06_ev": 2.76, "above_valence_edge_in_r2scan_ev": 2.02}], "vertical_levels": [{"from_charge": "+2", "to_charge": "+1", "above_valence_edge_in_hse06_ev": 5.16, "below_conduction_edge_in_hse06_ev": 0.52}, {"from_charge": "+1", "to_charge": "+2", "above_valence_edge_in_hse06_ev": 1.14, "below_conduction_edge_in_hse06_ev": 4.54}, {"from_charge": "+1", "to_charge": "0", "above_valence_edge_in_hse06_ev": 4.43, "below_conduction_edge_in_hse06_ev": 1.25}, {"from_charge": "0", "to_charge": "+1", "above_valence_edge_in_hse06_ev": 0.69, "below_conduction_edge_in_hse06_ev": 4.98}, {"from_charge": "−1", "to_charge": "0", "above_valence_edge_in_hse06_ev": 3.05, "below_conduction_edge_in_hse06_ev": 2.62}], "u_by_charge_in_hse06_ev": {"+1": -0.58, "0": 2.71}, "states_in_hse06": [{"charge": "+2", "unpaired_electrons": 0, "lowest_of_the_charges_tried_at_fermi_levels": "below 2.91 eV", "formation_energy_in_r2scan_ev": 2.89, "correction_included_in_hse06_ev": 1.1, "bonds_of_the_added_As": "O at 1.75, O at 1.77, O at 1.79, O at 1.83, O at 1.91, O at 2.16 Å", "unpaired_electrons_tried_in_either_method": [0], "starts": {"HSE06": 1, "r²SCAN": 7}, "largest_force_ev_per_angstrom": 0.036, "relaxed_positions_of_atoms_that_moved_over_0.15_angstrom": {"Al9": [6.81, 7.97, 9.72], "O45": [7.35, 9.42, 7.58]}}, {"charge": "+1", "unpaired_electrons": 1, "carriers": "on or beside the defect", "formation_energy_in_r2scan_ev": 5.1, "correction_included_in_hse06_ev": 0.33, "bonds_of_the_added_As": "O at 1.82, O at 1.83, O at 1.87, O at 2.06, O at 2.16 Å", "atoms_with_most_spin": [{"atom": "As110", "spin": 0.29}, {"atom": "O69", "spin": 0.21, "from_the_added_atom_angstrom": 2.1, "bonds": "Al at 1.79, Al at 1.86, As at 2.06 Å"}, {"atom": "O106", "spin": 0.13, "from_the_added_atom_angstrom": 2.2, "bonds": "Al at 1.75, Al at 1.76, As at 2.16 Å"}, {"atom": "O47", "spin": 0.12, "from_the_added_atom_angstrom": 1.8, "bonds": "As at 1.82, Al at 1.88, Al at 1.91 Å"}], "unpaired_electrons_tried_in_either_method": [1], "starts": {"HSE06": 1, "r²SCAN": 13}, "largest_force_ev_per_angstrom": 0.014, "relaxed_positions_of_atoms_that_moved_over_0.15_angstrom": {"O45": [7.36, 9.34, 7.71], "O69": [8.62, 10.93, 6.29], "O106": [7.08, 9.9, 4.4]}}, {"charge": "0", "unpaired_electrons": 0, "carriers": "on or beside the defect", "lowest_of_the_charges_tried_at_fermi_levels": "above 2.91 eV and below 5.33 eV", "formation_energy_in_r2scan_ev": 6.92, "bonds_of_the_added_As": "O at 1.81, O at 1.84, O at 1.87 Å", "other_minima": [{"uncorrected_energy_over_this_in_hse06_ev": 0.19, "unpaired_electrons": 0}], "unpaired_electrons_tried_in_either_method": [0, 2], "starts": {"HSE06": 2, "r²SCAN": 20}, "largest_force_ev_per_angstrom": 0.023, "relaxed_positions_of_atoms_that_moved_over_0.15_angstrom": {"Al8": [8.69, 9.72, 3.86], "Al12": [7.81, 10.67, 8.58], "Al15": [9.52, 1.54, 2.5], "Al35": [7.82, 4.04, 3.52], "Al40": [9.1, 1.41, 5.56], "O47": [5.33, 1.9, 5.57], "O48": [8.17, 2.96, 4.94], "O52": [10.08, 8.67, 7.72], "O55": [8.87, 0.85, 9.21], "O59": [0.54, 1.43, 0.37], "O69": [8.83, 10.81, 6.76], "O81": [7.28, 9.79, 10.15], "O94": [8.24, 2.74, 2.28], "O97": [8.77, 8.56, 2.49], "O104": [9.02, 0.6, 3.93], "O106": [7.04, 9.48, 4.24], "As110": [6.46, 11.1, 6.05]}}, {"charge": "−1", "unpaired_electrons": 1, "carriers": "on or beside the defect", "lowest_of_the_charges_tried_at_fermi_levels": "above 5.33 eV", "formation_energy_in_r2scan_ev": 11.39, "correction_included_in_hse06_ev": -0.02, "bonds_of_the_added_As": "O at 1.84, O at 1.86 Å", "atoms_with_most_spin": [{"atom": "As110", "spin": 0.58}], "unpaired_electrons_tried_in_either_method": [1], "starts": {"HSE06": 2, "r²SCAN": 19}, "largest_force_ev_per_angstrom": 0.007, "relaxed_positions_of_atoms_that_moved_over_0.15_angstrom": {"Al3": [8.72, 8.94, 6.63], "Al4": [0.97, 7.92, 4.65], "Al5": [8.08, 5.98, 5.78], "Al8": [8.79, 9.83, 4.09], "Al12": [7.62, 10.58, 8.92], "Al14": [7.28, 3.34, 6.26], "Al17": [5.98, 8.03, 6.89], "Al19": [4.72, 2.23, 4.16], "Al26": [8.13, 2.36, 8.74], "Al28": [0.22, 2.65, 6.91], "Al33": [5.14, 2.11, 7.5], "Al39": [2.69, 4.39, 7.81], "O47": [5.7, 2.45, 5.81], "O48": [8.15, 2.94, 4.71], "O51": [4.93, 6.84, 6.08], "O56": [8.92, 5.36, 7.13], "O57": [2.91, 5.92, 4.98], "O61": [4.48, 0.42, 3.65], "O62": [6.89, 3.57, 8.01], "O66": [9.37, 3.65, 9.22], "O68": [7.56, 7.62, 6.09], "O69": [8.74, 10.62, 5.96], "O71": [0.93, 2.02, 8.38], "O77": [3.09, 6.09, 8.03], "O80": [1.4, 3.95, 6.54], "O88": [5.08, 9.46, 6.15], "O90": [8.87, 2.43, 6.93], "O91": [0.54, 6.6, 3.61], "O95": [4.73, 8.98, 2.51], "O96": [3.73, 0.97, 7.32], "O98": [3.86, 4.13, 6.49], "O102": [6.5, 1.13, 8.08], "O104": [9.3, 0.62, 3.65], "O106": [6.99, 9.69, 4.28], "O107": [9.73, 8.6, 4.97], "As110": [6.45, 10.64, 5.78]}}]}